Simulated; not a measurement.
{"formula": "Mg2Si", "space_group": "Fm-3m", "property": "an error bar on a formation energy", "method": {"name": "BEEF-vdW's ensemble, starting from the crystal as relaxed in r²SCAN", "program": "VASP 6.6.1", "settings": {"compare": "elements"}, "run_in": "BEEF-vdW", "as_run": ["Energies in BEEF-vdW, by VASP. Each spread is one standard deviation over its ensemble of functionals, with the structures and densities held.", "The crystal was relaxed again in BEEF-vdW, and its volume grew by 1.3%."], "by_quantity": ["formation energy: BEEF-vdW, with its ensemble's spread"], "in_general": "The crystal, its elements and competing phases are relaxed in BEEF-vdW, a trained functional with an ensemble of variants (Wellendorff et al., 2012). Of our 124 nonmagnetic compounds, 65% had a measured enthalpy within one spread. BEEF-vdW's formation enthalpies were 0.18 eV per atom too shallow for insulators, 0.12 for carbides, nitrides and borides, and about right for intermetallics. The spread misses errors that all variants share, as in NiO. VASP gives the energies, their parts, forces and stresses, and ASE makes the ensemble's members from the parts. Our own scripts step the structures to their minima, take differences between phases, and work out the members' spread and shares."}, "notes": ["Energies in BEEF-vdW, by VASP. Each spread is one standard deviation over its ensemble of functionals, with the structures and densities held.", "It wasn't set against any competing phase."], "values": {"formation_energy_in_BEEF-vdW_in_eV_per_atom": -0.134, "spread_of_the_formation_energy_over_BEEF-vdW's_ensemble_in_eV_per_atom": 0.121}, "structure": {"cell": {"a": 6.338}, "sites": [["Mg", "8c", 0.25, 0.25, 0.25], ["Si", "4a", 0, 0, 0]], "relaxed_in": "r²SCAN", "starting_structure": "a measured one from the Crystallography Open Database"}, "notes_on_the_results": {"notes": ["The crystal was relaxed again in BEEF-vdW, and its volume grew by 1.3%.", "Formation energy: −0.134 eV per atom, with a spread of 0.121, from hcp Mg (space group P6_3/mmc) and Si (space group Fd-3m)."], "on_the_method": {"uncertainty_of_the_calculation": {"formation energy": "0.12 eV per atom"}}}, "run_times": {"this_calculation": ["VASP, BEEF-vdW single point, 2 runs (3 atoms): 15 s (4×4×4 k-mesh, light settings) and 15 s (7×7×7 k-mesh) on 16 vCPUs (AMD EPYC).", "The learned potential PET-OMat, finite-difference Hessian to precondition DFT's relaxation (3 atoms): 8 s on 4 vCPUs (AMD EPYC).", "VASP, BEEF-vdW relaxation (3 atoms, 5×5×5 k-mesh, 3 steps): 29 s on 16 vCPUs (Intel Xeon).", "VASP, BEEF-vdW single point with its error ensemble, 3 runs: from 19 s (3 atoms, 7×7×7 k-mesh) to 26 s (2 atoms, 3,179 k-points) on 16 vCPUs, summing to 70 s.", "Together these used 35 vCPU-minutes."]}}